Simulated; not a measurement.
{"formula": "VMnFe14", "space_group": "Cmmm", "property": "relaxed structure and formation energy", "method": {"name": "r²SCAN", "program": "dft", "known_error": "On magnetic metals in our tests, it missed measured formation enthalpies by 0.08 eV per atom and volumes by 2% on average. Its competing phases and elements may have used any of our builds. Put on one zero, their energies agreed within 0.13 meV per atom in nine of ten, but about one magnetic run in fifty ended in another state."}, "notes": ["A learned potential took the relaxation's first steps, and DFT finished it. No distortion of lower symmetry was looked for, except any that an order of spins or orbitals brings, so the crystal may be unstable against one.", "The hull is built from a list of measured and predicted phases of these elements, in the same method. Most of those were relaxed by a learned potential and then loosely by DFT, which in a few left the potential's cell as it was.", "In our tests the cohesive energies of 22 transition metals missed by 0.4 eV per atom on average, and a compound carries its elements' errors in proportion.", "The states at the Fermi level are averaged over about 0.1 eV.", "A label such as Fe1 counts that element's sites, in the structure's order.", "The formation energy is relative to bcc V, antiferromagnetic δ-Mn (lower in r²SCAN than its usual form) and ferromagnetic bcc Fe.", "Our list of phases has no other structure of this formula, so none was compared.", "r²SCAN puts the magnetic metals Cr, Fe and Co too low in energy beside many of their compounds, so one that has been made can seem unstable, most of all where that element is among its competing phases. In our tests, the formation energies of CoSb, Co₂P, Zr₂Co, HfCo₂, FeGe, FeSi and Cr₃Si lay about 0.1 to 0.2 eV per atom above measured ones, but those of Pt's alloys with Cr or Fe (CrPt₃, FePt, FePt₃ and Fe₃Pt) lay about as far below.", "r²SCAN can give a metal moments that are too large, or that the real one lacks, and can choose the wrong order."], "structure": {"cell": {"a": 5.773, "b": 8.14, "c": 8.135}, "sites": [["V", "2a", 0, 0, 0], ["Mn", "2b", 0.5, 0, 0], ["Fe", "2c", 0.5, 0, 0.5], ["Fe", "2d", 0, 0, 0.5], ["Fe", "4e", 0.25, 0.25, 0], ["Fe", "4f", 0.25, 0.25, 0.5], ["Fe", "8n", 0, 0.254, 0.2492], ["Fe", "8o", 0.2479, 0, 0.2562]], "relaxed_in": "r²SCAN", "before_relaxation": {"source": "a calculated one from the Alexandria database", "space_group": "Cmmm", "cell": {"a": 5.687, "b": 8.02, "c": 8.026}, "sites": [["V", "2a", 0, 0, 0], ["Mn", "2b", 0.5, 0, 0], ["Fe", "2c", 0.5, 0, 0.5], ["Fe", "2d", 0, 0, 0.5], ["Fe", "4e", 0.25, 0.25, 0], ["Fe", "4f", 0.25, 0.25, 0.5], ["Fe", "8n", 0, 0.2509, 0.2504], ["Fe", "8o", 0.2514, 0, 0.2498]]}}, "values": {"formation_energy_eV_per_atom": -0.008, "energy_above_hull_meV_per_atom": 32, "cohesive_energy_eV_per_atom": 4.58, "band_gap_eV": 0.0, "states_at_fermi_level_per_eV_per_atom": 0.64, "unenhanced_sommerfeld_coefficient_mJ_per_K2_per_mol_of_atoms": 1.51, "density_g_per_cm3": 7.71, "volume_Å3_per_atom": 11.95, "magnetic_order": "ferrimagnetic", "kind_of_order_is_decided_in_this_method": true, "net_moment_μB_per_formula_unit": 37.08, "dimensions_of_bonding": 3, "is_polar": false, "nearest_neighbours_Å": {"Fe–Fe": 2.45, "Mn–Fe": 2.49, "V–Fe": 2.49}, "neighbours": {"V": "12 Fe (4 at 2.49, 4 at 2.53 and 4 at 2.90 Å) and 2 Mn at 2.89 Å", "Mn": "12 Fe (4 at 2.49, 4 at 2.54 and 4 at 2.85 Å) and 2 V at 2.89 Å", "Fe1, Fe2 and Fe4": "14 Fe (8 at 2.45 to 2.50 and 6 at 2.84 to 2.90 Å)", "Fe3": "10 Fe (4 at 2.49, 2 at 2.89 and 4 at 2.91 Å), 2 V at 2.49 Å and 2 Mn at 2.49 Å", "Fe5": "12 Fe (8 at 2.48 to 2.52 and 4 at 2.86 to 2.90 Å), 1 Mn at 2.85 Å and 1 V at 2.90 Å", "Fe6": "12 Fe (6 at 2.45 to 2.52 and 6 at 2.84 to 2.91 Å), 1 V at 2.53 Å and 1 Mn at 2.54 Å"}, "lowest_mixture_of_other_formulas": [{"formula": "VFe7", "space_group": "I4/mmm", "share_of_atoms": 0.5, "formation_energy_eV_per_atom": -0.08, "structure_is_from": "our own calculations"}, {"formula": "Fe", "share_of_atoms": 0.438}, {"formula": "Mn", "share_of_atoms": 0.062}], "energy_above_that_mixture_meV_per_atom": 32}, "notes_on_the_results": {"notes": ["The relaxed crystal is itself among the listed phases, one from Alexandria."]}, "run_times": {"relaxation_and_ground_state": ["The learned potential PET-OMat, first guess at the structure, which DFT may not use (16 atoms): 6 s on 4 vCPUs (AMD EPYC).", "r²SCAN single point (16 atoms, 48 k-points, spin-polarised): 69 s on 4 vCPUs (AMD EPYC).", "r²SCAN single point, 6 runs (16 atoms, 180 k-points, spin-polarised, light settings): 27 to 42 s each on 16 vCPUs, summing to 3.6 min.", "r²SCAN relaxation, 3 runs (16 atoms, spin-polarised): from 31 s (240 k-points, 6 steps) to 73 s (1,024 k-points, 4 steps) on 16 vCPUs (AMD EPYC), summing to 2.5 min.", "r²SCAN single point, 84 runs (16 atoms, spin-polarised): from 10 s (180 k-points, light settings) to 50 s (1,152 k-points) on 16 vCPUs, summing to 29 min.", "r²SCAN single point with band energies (16 atoms, 1,024 k-points, bands at 193 k-points, spin-polarised): 75 s on 16 vCPUs (AMD EPYC).", "Together these used 9.8 vCPU-hours."]}}